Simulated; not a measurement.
{"property": "hyperfine couplings of a paramagnetic defect, as ESR and ENDOR would see them", "host": "α-Al₂O₃", "formula": "Al2O3", "defect": "Hf on a site of Al next to La on a site of Al", "symbol": "Hf_Al–La_Al", "charge": 0, "spin_S": "1/2", "method": "Every coupling is calculated by DFT, and not measured, in the plane-wave PAW program VASP 6.6.1 (a patched build), with the tensors as in Szász, Hornos, Marsman and Gali (Phys. Rev. B 88, 075202). Each is under its method's name: the screened hybrid HSE06; DD-PBE0, an unscreened hybrid with a share of 1/ε∞ = 0.322 of exact exchange (with ε∞ from r²SCAN in our DFT code); the meta-GGA r²SCAN; or the GGA PBEsol. With less exact exchange a trapped carrier tends to spread further. The cell has 190 sites, on r²SCAN's lattice from our DFT code, with the Γ point alone, a cutoff of 400 eV and the PAW files Al_GW, Hf_sv, La_GW and O. The starting structure and the spin came from an earlier search over sites, shapes and spins, in r²SCAN and HSE06 in our DFT code. HSE06 relaxed it at that spin, aiming at forces under 0.05 eV/Å. Each method was then made self-consistent at that one structure and spin, from HSE06's orbitals. The contact term includes VASP's perturbative term for the core's polarisation at O, which VASP finds with a GGA's potential in every method. It leaves out the frozen core's polarisation at Al, Hf and La. No quadrupole coupling is given for La and Hf, as the field gradient there depends too much on the PAW file or on spin–orbit coupling. The calculation is scalar-relativistic, with no spin–orbit coupling, and so has no g shift and no orbital term. It has no vibrations either. Nuclear spins, moments and abundances are from EasySpin's table, after Stone (IAEA INDC(NDS)-0658 and 0650).", "lab_check": "Couplings of a host's own d metal, or of a guest like it, with spin in its d shell are hardly checked, and may be as poor as those of other transition metals. For transition-metal guests' own nuclei, the method missed its check against 28 measured couplings: HSE06's median error in a coupling's size was 39%, with 8 within 30%. DD-PBE0's was 39%, r²SCAN's 51% and PBEsol's 48%. Even the 16 d³ and d⁵ ions of V to Fe, which have little orbital moment, were all too small in size in HSE06, by 30 to 57%. The 5 d⁷ and d⁸ ions of Co, Ni and Cu, whose orbital term is left out, were all too large, by 15 to 216%. For nuclei other than transition-metal guests' own, the method passed its check against 73 measured couplings of 45 centres: HSE06's median error in a coupling's size was 7%, with 65 within 30%. DD-PBE0's was 7%, r²SCAN's 10% and PBEsol's 19%. HSE06's median error in 16 measured quadrupole couplings' sizes was 8%, and 58 of 71 centres had the point group of their source's model. Signs weren't checked, and many of the measured values were read from abstracts or from others' tables. Another 8 measured centres have no finished calculation.", "known_error": "In tests in HSE06 on a few centres, the largest coupling of the atom with the most spin changed by up to 7% in a cell twice as large (5 centres, in SiC, AlN, Si₃N₄ and HfO₂), by up to 3% with a higher cutoff and finer grids (9 centres), and by under 1% when relaxed further (10). In the first two of those tests, weaker couplings changed by up to 11% and 6%. All of those were at the Γ point. For five more centres in smaller cells of InGaZnO₄, In₂O₃ and ZnO, three of them at a mean-value point, the higher cutoff and finer grids changed none by over 4%. In narrower gaps the spin reaches further, and the errors are larger: for Se⁺ in Si, in PBEsol, 512 sites on a mesh changed the nearest Si's coupling by about 20%, and a weaker one by over a factor of two. Each PAW file was tested on a few small radicals or free ions, against all-electron X2C in PySCF in the same functional, with the coupling's operator by our own code. Each isotope below has VASP's error in a for the worst test with s-like spin, and for the worst with pure p or d spin, whose a comes from polarisation alone, where there was such a test. Those errors are percentages of the all-electron HSE06 value, and a positive one lies on the side away from zero. With p or d spin, much of r²SCAN's and PBEsol's difference from HSE06 in a is this error in the core's treatment, so b and the atoms' spins compare the functionals more fairly. The field gradients weren't tested in that way. Quadrupole couplings of B, Zn, Ga, Ge and In may be somewhat off. Searching 61 defects again, with three times the random moves, found a lower state at 7 of their 183 stable charges (4%).", "definitions": "Couplings are for H = S·A·I, with the state's whole spin S, and include the sign of the isotope's magnetic moment. The isotropic part a is the contact term. The axial part b is half of the dipolar principal value of largest size, so an axial tensor has a + 2b along its axis and a − b across it. At g = 2, 28.0 MHz splits a line by 1 mT. Vzz is the electric field gradient's principal value of largest size, and η is |Vxx − Vyy|/|Vzz|. In the methods other than HSE06, b and Vzz are from the principal values whose axes lie nearest to HSE06's. An atom's spin is the net spin, in electrons, of all the space that is nearer to it than to any other atom, so a vacancy's is shared among its neighbours. The parts by angular momentum are those within its PAW sphere, which misses much of a diffuse orbital and can take in some of a neighbour's. Places are in Å from the defect's middle. They and the axes are in the Cartesian frame of the primitive cell below. A small v is a vacancy.", "notes": ["Spin lies in the d shell of Hf. Except in high-spin d⁵ and octahedral d³, the missing orbital term can change its couplings by up to a factor of three, or even their sign.", "The quadrupole coupling of Al may be somewhat too small, through its PAW file."], "structure_in_HSE06": {"in_words": "One Hf lies on a 6-fold site of Al, with 6 O at 2.06 to 2.11 Å. One La lies 0.42 Å from a 6-fold site of Al, with 9 O at 2.16 to 2.98 Å. Those two atoms are 3.00 Å apart.", "atoms_as_element_x_y_z_spin": ["Hf 0.00 0.00 1.50 0.53", "La 0.00 0.00 -1.50 0.14", "O -1.03 -1.52 2.44 0.03", "O -0.80 1.65 2.44 0.03", "O 1.83 -0.13 2.44 0.03", "O -1.72 0.02 0.28 0.05", "O 0.88 1.48 0.28 0.05", "O 0.84 -1.50 0.28 0.05", "O -0.95 -1.88 -1.95 0.01", "O -1.15 1.77 -1.96 0.01", "O 2.11 0.11 -1.96 0.01"]}, "spin_on_all_atoms_by_element": {"HSE06": {"Al": 0.02, "Hf": 0.53, "La": 0.14, "O": 0.3}, "DD-PBE0": {"Al": 0.02, "Hf": 0.55, "La": 0.13, "O": 0.3}, "r²SCAN": {"Al": 0.02, "Hf": 0.51, "La": 0.17, "O": 0.3}, "PBEsol": {"Al": 0.03, "Hf": 0.47, "La": 0.18, "O": 0.31}}, "isotopes": {"¹³⁹La": {"I": "7/2", "γ/2π_MHz/T": 6.061, "Q_barn": 0.2, "natural_abundance_percent": 99.91, "tests_on_radicals": {"with pure d spin": "none", "with s-like spin": {"all_electron_a_in_HSE06_MHz": 2920, "VASP's_error_percent": {"HSE06": -8, "r²SCAN": -11, "PBEsol": -17}}, "VASP's_error_in_b_in_HSE06_percent": -2}}, "¹⁷⁷Hf": {"I": "7/2", "γ/2π_MHz/T": 1.728, "Q_barn": 3.37, "natural_abundance_percent": 18.6, "tests_on_radicals": {"with pure d spin": "none", "with s-like spin": {"all_electron_a_in_HSE06_MHz": 511, "VASP's_error_percent": {"HSE06": 10, "r²SCAN": 10, "PBEsol": 12}}, "VASP's_error_in_b_in_HSE06_percent": -7}}, "¹⁷O": {"I": "5/2", "γ/2π_MHz/T": -5.774, "Q_barn": -0.0256, "natural_abundance_percent": 0.038, "tests_on_radicals": {"with s-like spin": {"all_electron_a_in_HSE06_MHz": -275, "VASP's_error_percent": {"HSE06": 3, "r²SCAN": 15, "PBEsol": 6}}, "with pure p spin": {"all_electron_a_in_HSE06_MHz": -58.8, "VASP's_error_percent": {"HSE06": 5, "r²SCAN": 69, "PBEsol": 19}}, "VASP's_error_in_b_in_HSE06_percent": 2}}, "²⁷Al": {"I": "5/2", "γ/2π_MHz/T": 11.103, "Q_barn": 0.1466, "natural_abundance_percent": 100.0, "tests_on_radicals": {"with s-like spin": {"all_electron_a_in_HSE06_MHz": 640, "VASP's_error_percent": {"HSE06": -1, "r²SCAN": -5, "PBEsol": 0}}, "with pure p spin": {"all_electron_a_in_HSE06_MHz": -118, "VASP's_error_percent": {"HSE06": 4, "r²SCAN": 11, "PBEsol": -4}}, "VASP's_error_in_b_in_HSE06_percent": 0}}}, "about_the_shells": "No symmetry was imposed on the runs. The approximate point group has those of the crystal's operations that keep the nearby atoms within 0.07 Å (0.2 Å in a flexible network, if its bonds match), and the main spins and their couplings within 15%, in HSE06 or on a mesh if one was run. Spins and tensors are averaged over it, since the supercell and its k-point often have less symmetry than the defect. Where they split like nuclei by more than that, the group found is too low. A shell is the nuclei of one element that lie about as far from the defect's middle and whose principal values match within about 5% of the largest, by symmetry or by chance. Its values are their mean, and its place, neighbours and axis are those of one of them. Only the defect's own atoms, those with the most spin and the most strongly coupled are given, and none that lies nearly as close to the defect's image in the next cell. The values are for one frozen structure, whose spin can be gathered on fewer atoms than ESR finds. A real centre that hops or tunnels between like distortions shows their average, and one on another of the host's sites may differ.", "approximate_point_group": "C3", "shells": [{"nucleus": "¹³⁹La", "count": 1, "role": "the defect's own", "place_Å": "0.00 0.00 -1.50", "from_the_nearest_atom_with_the_most_spin_Å": 3.0, "neighbours": "9 O at 2.16 to 2.98 Å", "spin_on_each_atom": {"HSE06": 0.142, "DD-PBE0": 0.131, "r²SCAN": 0.17, "PBEsol": 0.183}, "spin_in_its_sphere_in_HSE06": {"s": 0.001, "p": 0.003, "d": 0.075, "f": 0.044}, "isotropic_a_MHz": {"HSE06": 21.1, "DD-PBE0": 19.3, "r²SCAN": 44.4, "PBEsol": 26.0}, "axial_b_MHz": {"HSE06": 5.32, "DD-PBE0": 4.57, "r²SCAN": 5.87, "PBEsol": 8.74}, "principal_values_in_HSE06_MHz": [31.8, 15.8, 15.8], "axis_of_b_in_HSE06": "0.00 0.00 1.00"}, {"nucleus": "¹⁷⁷Hf", "count": 1, "role": "the defect's own and the one with the most spin in HSE06", "place_Å": "0.00 0.00 1.50", "neighbours": "6 O at 2.06 to 2.11 Å", "spin_on_each_atom": {"HSE06": 0.534, "DD-PBE0": 0.547, "r²SCAN": 0.512, "PBEsol": 0.474}, "spin_in_its_sphere_in_HSE06": {"s": 0.005, "p": 0.003, "d": 0.504}, "isotropic_a_MHz": {"HSE06": 8.02, "DD-PBE0": -0.33}, "axial_b_MHz": {"HSE06": 9.03, "DD-PBE0": 8.65, "r²SCAN": 6.33, "PBEsol": 11.2}, "principal_values_in_HSE06_MHz": [26.1, -1.01, -1.01], "axis_of_b_in_HSE06": "0.00 0.00 1.00"}, {"nucleus": "¹⁷O", "count": 3, "place_Å": "-1.72 0.02 0.28", "from_the_nearest_atom_with_the_most_spin_Å": 2.11, "neighbours": "2 Al at 1.83 to 1.84 Å, 1 Hf at 2.11 Å and 1 La at 2.48 Å", "spin_on_each_atom": {"HSE06": 0.05, "DD-PBE0": 0.05, "r²SCAN": 0.049, "PBEsol": 0.049}, "spin_in_its_sphere_in_HSE06": {"p": 0.008}, "isotropic_a_MHz": {"HSE06": -1.9, "DD-PBE0": -2.16, "r²SCAN": -5.73, "PBEsol": -0.46}, "core's_part_of_a_in_HSE06_MHz": 1.66, "axial_b_MHz": {"HSE06": -3.62, "DD-PBE0": -3.69, "r²SCAN": -3.76, "PBEsol": -3.24}, "principal_values_in_HSE06_MHz": [-9.14, 1.92, 1.54], "axis_of_b_in_HSE06": "0.90 -0.06 -0.42", "quadrupole_coupling_eQVzz/h_MHz": {"HSE06": -3.55, "DD-PBE0": -3.58, "r²SCAN": -3.47, "PBEsol": -3.32}, "η_in_HSE06": 0.46}, {"nucleus": "²⁷Al", "count": 3, "place_Å": "0.01 2.86 1.10", "from_the_nearest_atom_with_the_most_spin_Å": 2.89, "neighbours": "6 O at 1.82 to 1.99 Å", "spin_on_each_atom": {"HSE06": 0.002, "DD-PBE0": 0.002, "r²SCAN": 0.002, "PBEsol": 0.003}, "spin_in_its_sphere_in_HSE06": {"s": 0.001, "d": 0.001}, "isotropic_a_MHz": {"HSE06": 5.29, "DD-PBE0": 4.97, "r²SCAN": 5.13, "PBEsol": 7.06}, "axial_b_MHz": {"HSE06": 0.44, "DD-PBE0": 0.45, "r²SCAN": 0.41, "PBEsol": 0.41}, "principal_values_in_HSE06_MHz": [6.17, 4.94, 4.77], "axis_of_b_in_HSE06": "-0.05 1.00 0.00", "quadrupole_coupling_eQVzz/h_MHz": {"HSE06": 4.21, "DD-PBE0": 4.26, "r²SCAN": 4.03, "PBEsol": 4.02}, "η_in_HSE06": 0.66}, {"nucleus": "¹⁷O", "count": 3, "place_Å": "-1.15 1.77 -1.96", "from_the_nearest_atom_with_the_most_spin_Å": 4.05, "neighbours": "3 Al at 1.80 to 1.94 Å and 1 La at 2.16 Å", "spin_on_each_atom": {"HSE06": 0.005, "DD-PBE0": 0.005, "r²SCAN": 0.005, "PBEsol": 0.006}, "spin_in_its_sphere_in_HSE06": {"p": 0.002}, "isotropic_a_MHz": {"HSE06": -2.91, "DD-PBE0": -2.9, "r²SCAN": -2.75, "PBEsol": -2.64}, "core's_part_of_a_in_HSE06_MHz": 0.25, "axial_b_MHz": {"HSE06": -0.74, "DD-PBE0": -0.74, "r²SCAN": -0.7, "PBEsol": -0.75}, "principal_values_in_HSE06_MHz": [-4.4, -2.18, -2.15], "axis_of_b_in_HSE06": "0.25 -0.42 0.87", "quadrupole_coupling_eQVzz/h_MHz": {"HSE06": 3.87, "DD-PBE0": 3.9, "r²SCAN": 3.85, "PBEsol": 3.76}, "η_in_HSE06": 0.63}, {"nucleus": "¹⁷O", "count": 3, "place_Å": "-0.80 1.65 2.44", "from_the_nearest_atom_with_the_most_spin_Å": 2.06, "neighbours": "3 Al at 1.84 to 1.98 Å and 1 Hf at 2.06 Å", "spin_on_each_atom": {"HSE06": 0.032, "DD-PBE0": 0.032, "r²SCAN": 0.031, "PBEsol": 0.032}, "spin_in_its_sphere_in_HSE06": {"p": 0.006}, "isotropic_a_MHz": {"HSE06": 1.13, "DD-PBE0": 0.99, "r²SCAN": -1.64, "PBEsol": 1.63}, "core's_part_of_a_in_HSE06_MHz": 1.24, "axial_b_MHz": {"HSE06": -2.54, "DD-PBE0": -2.58, "r²SCAN": -2.48, "PBEsol": -2.48}, "principal_values_in_HSE06_MHz": [-3.94, 3.82, 3.52], "axis_of_b_in_HSE06": "0.15 -0.33 0.93", "quadrupole_coupling_eQVzz/h_MHz": {"HSE06": 2.58, "DD-PBE0": 2.59, "r²SCAN": 2.51, "PBEsol": 2.43}, "η_in_HSE06": 0.86}, {"nucleus": "²⁷Al", "count": 3, "place_Å": "-0.01 2.77 3.75", "from_the_nearest_atom_with_the_most_spin_Å": 3.57, "neighbours": "6 O at 1.84 to 2.01 Å", "spin_on_each_atom": {"HSE06": 0.001, "DD-PBE0": 0.001, "r²SCAN": 0.001, "PBEsol": 0.001}, "isotropic_a_MHz": {"HSE06": 2.92, "DD-PBE0": 2.94, "r²SCAN": 2.54, "PBEsol": 2.5}, "axial_b_MHz": {"HSE06": 0.48, "DD-PBE0": 0.49, "r²SCAN": 0.47, "PBEsol": 0.47}, "principal_values_in_HSE06_MHz": [3.89, 2.47, 2.39], "axis_of_b_in_HSE06": "0.23 0.81 0.54", "quadrupole_coupling_eQVzz/h_MHz": {"HSE06": -3.94, "DD-PBE0": -3.99, "r²SCAN": -3.77, "PBEsol": -3.76}, "η_in_HSE06": 0.68}, {"nucleus": "¹⁷O", "count": 3, "place_Å": "0.92 1.37 4.57", "from_the_nearest_atom_with_the_most_spin_Å": 3.49, "neighbours": "4 Al at 1.85 to 1.99 Å", "spin_on_each_atom": {"HSE06": 0.005, "DD-PBE0": 0.005, "r²SCAN": 0.005, "PBEsol": 0.006}, "spin_in_its_sphere_in_HSE06": {"p": 0.001}, "isotropic_a_MHz": {"HSE06": -1.54, "DD-PBE0": -1.39, "r²SCAN": -1.73, "PBEsol": -2.57}, "core's_part_of_a_in_HSE06_MHz": 0.09, "axial_b_MHz": {"HSE06": -0.35, "DD-PBE0": -0.36, "r²SCAN": -0.43, "PBEsol": -0.32}, "principal_values_in_HSE06_MHz": [-2.24, -1.22, -1.16], "axis_of_b_in_HSE06": "0.32 0.59 0.74", "quadrupole_coupling_eQVzz/h_MHz": {"HSE06": 2.27, "DD-PBE0": 2.27, "r²SCAN": 2.16, "PBEsol": 2.12}, "η_in_HSE06": 0.47}], "agreement_between_methods": {"about": "Each is against HSE06. The overlap is 1 − Σ|s − s′|/Σ(|s| + |s′|) over all atoms, and is 1 where their spins are the same. The counts and the mean are over the shells above that have a principal value of 5 MHz or more in HSE06, and the mean is of the changes' sizes, in the principal value whose axis lies nearest to that of HSE06's largest.", "DD-PBE0": {"overlap_of_the_atoms'_spins": 0.98, "shells_with_the_same_sign_of_a": "3 of 4", "same_strongest_shell": true, "mean_change_in_the_largest_principal_value_percent": 14}, "r²SCAN": {"overlap_of_the_atoms'_spins": 0.97, "shells_with_the_same_sign_of_a": "4 of 4", "same_strongest_shell": true, "mean_change_in_the_largest_principal_value_percent": 40}, "PBEsol": {"overlap_of_the_atoms'_spins": 0.94, "shells_with_the_same_sign_of_a": "4 of 4", "same_strongest_shell": false, "mean_change_in_the_largest_principal_value_percent": 52}}, "host_crystal": {"space_group": "R-3c", "primitive_cell_Å": ["-4.7596 0.0000 0.0000", "2.3798 -4.1219 0.0000", "-2.3798 1.3740 4.3321"], "supercell_matrix": [[-2, -3, -1], [0, 2, -1], [3, 0, -1]], "nearest_image_Å": 12.7}, "run_times": ["a rough start in PBEsol or PBEsol+U, an HSE06 relaxation, and the couplings in HSE06 and then in the three other methods, in VASP (190 atoms): 8,172 s on 16 vCPUs (AMD EPYC)."]}